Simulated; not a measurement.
{"formula": "ScNiZn3", "space_group": "Pm-3m", "property": "relaxed structure and formation energy", "method": {"name": "r²SCAN", "program": "dft", "known_error": "On alloys and other crystals with few anions or none in our tests, it missed measured formation enthalpies by 0.05 eV per atom and volumes by 1.5% on average. Its competing phases and elements may have used any of our builds. Put on one zero, their energies agreed within 0.13 meV per atom in nine of ten, but about one magnetic run in fifty ended in another state."}, "notes": ["A learned potential took the relaxation's first steps, and DFT finished it. No distortion of lower symmetry was looked for, except any that an order of spins or orbitals brings, so the crystal may be unstable against one.", "The hull is built from a list of measured and predicted phases of these elements, in the same method. Most of those were relaxed by a learned potential and then loosely by DFT, which in a few left the potential's cell as it was.", "In our tests the cohesive energies of 22 transition metals missed by 0.4 eV per atom on average, and a compound carries its elements' errors in proportion.", "The states at the Fermi level are averaged over about 0.1 eV.", "A label such as Zn1 counts that element's sites, in the structure's order.", "The formation energy is relative to hcp Sc (ferromagnetic in r²SCAN, unlike the real metal; the moments lower that metal by about 40 meV per Sc atom), ferromagnetic fcc Ni and hcp Zn.", "Our list of phases has no other structure of this formula, so none was compared."], "structure": {"cell": {"a": 6.06}, "sites": [["Sc", "3c", 0, 0.5, 0.5], ["Ni", "3d", 0.5, 0, 0], ["Zn", "1b", 0.5, 0.5, 0.5], ["Zn", "8g", 0.2133, 0.2133, 0.2133]], "relaxed_in": "r²SCAN", "before_relaxation": {"source": "a calculated one from the Open Quantum Materials Database", "space_group": "Pm-3m", "cell": {"a": 6.112}, "sites": [["Sc", "3c", 0, 0.5, 0.5], ["Ni", "3d", 0.5, 0, 0], ["Zn", "1b", 0.5, 0.5, 0.5], ["Zn", "8g", 0.215, 0.215, 0.215]]}}, "values": {"formation_energy_eV_per_atom": -0.355, "energy_above_hull_meV_per_atom": 16, "cohesive_energy_eV_per_atom": 2.97, "band_gap_eV": 0.0, "states_at_fermi_level_per_eV_per_atom": 0.5, "unenhanced_sommerfeld_coefficient_mJ_per_K2_per_mol_of_atoms": 1.19, "density_g_per_cm3": 6.71, "volume_Å3_per_atom": 14.84, "magnetic_order": "none", "dimensions_of_bonding": 3, "is_polar": false, "nearest_neighbours_Å": {"Ni–Zn": 2.52, "Zn–Zn": 2.59, "Sc–Zn": 2.78}, "neighbours": {"Sc": "10 Zn (8 at 2.78 and 2 at 3.03 Å) and 4 Ni at 3.03 Å", "Ni": "8 Zn at 2.52 Å and 4 Sc at 3.03 Å [cuboctahedron]", "Zn1": "8 Zn at 3.01 Å and 6 Sc at 3.03 Å", "Zn2": "3 Ni at 2.52 Å, 4 Zn (3 at 2.59 and 1 at 3.01 Å) and 3 Sc at 2.78 Å"}, "lowest_mixture_of_other_formulas": [{"formula": "ScNi2Zn3", "space_group": "Imm2", "share_of_atoms": 0.6, "formation_energy_eV_per_atom": -0.379, "structure_is_from": "our own calculations"}, {"formula": "ScZn3", "space_group": "Pnma", "share_of_atoms": 0.4, "formation_energy_eV_per_atom": -0.359, "structure_is_by_analogy": true}], "energy_above_that_mixture_meV_per_atom": 16}, "notes_on_the_results": {"notes": ["The relaxed crystal is itself among the listed phases, one from OQMD.", "No lower state came from starting with parallel or opposed spins."]}, "run_times": {"relaxation_and_ground_state": ["The learned potential PET-OMat, first guess at the structure, which DFT may not use (15 atoms): 9 s on 4 vCPUs (AMD EPYC).", "r²SCAN single point, 7 runs (15 atoms): from 10 s (128 k-points, light settings) to 24 s (128 k-points, spin-polarised, light settings) on 4 vCPUs (AMD EPYC), summing to 1.9 min.", "r²SCAN single point, 2 runs (30 atoms, spin-polarised, light settings): 15 s (4×4×4 k-mesh) and 21 s (64 k-points) on 16 vCPUs (AMD EPYC).", "r²SCAN relaxation (15 atoms, 256 k-points, 6 steps): 10 s on 16 vCPUs (AMD EPYC).", "r²SCAN single point with band energies (15 atoms, 256 k-points, bands at 72 k-points): 11 s on 16 vCPUs (AMD EPYC).", "Together these used 23 vCPU-minutes."]}}